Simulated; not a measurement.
{"reaction": "[SnCl₃(H₂O)₃]⁺ + 2 e⁻ ⇌ [SnCl₃]⁻ + 3 H₂O", "what": "Reduction of Sn(IV) with 3 × chloride, at a net charge of +1, to Sn(II), with no proton", "ligand": {"name": "chloride", "as_a_neutral_molecule": "HCl", "SMILES_without_its_movable_protons,_and_with_its_donors_numbered": "[Cl-:1]"}, "about": "An equilibrium in water at 25 °C and infinite dilution, of the sort that decides what wet etches, cleans and polishes dissolve and keep in solution. A complex here has one central atom, and is given in its lowest form found, with whatever number of bound waters that has. Ions and ligands are crossed to fill series, so many of these species would really precipitate, polymerise or react further, or form too slowly to be seen, and none of that is considered.", "series": ["Reduction of M(IV) with 3 × chloride, at a net charge of +1, to M(II), with no proton", "Reduction of Sn(IV) with 3 × L, at a net charge of +1, to Sn(II), with no proton", "Reduction of Sn(IV) with n × chloride, at a net charge of +1, to Sn(II), with no proton", "Reduction of Sn(IV) with 3 × chloride, at a net charge of q, to Sn(II), with no proton"], "method": {"solvent": "There are two models of the water, both inside a continuum. The fuller one gives each solute 12 explicit outer waters, beyond any that are bound to its centre. The other has no outer waters. The continuum has no hydrogen bonds, and hydrates small or highly charged ions too weakly, so without outer waters a reaction that neutralises charge is often too favourable by many powers of ten.", "structures": "The learned potential OrbMol-v2, with a cheap continuum and corrections from DFT, searched the number of bound waters, the donors, the protons' places, the shape and the conformation. The lowest forms were then relaxed in B3LYP-D4 by PySCF, in C-PCM water with SMD's radii, with def2-SVP on H to F, def2-TZVP on heavier atoms (less the main groups' f functions), and diffuse functions on N, chalcogens and halogens. They were ranked by their free energy in ωB97M-V, the main method, less 8 kJ/mol for each bound water, which is our estimate of its gain from outer waters. The lowest was given outer waters, as were any close second and any likely form with one or two more bound waters, which may last only among outer ones. The lowest of those was then taken, by that method and the potential's vibrations, or by DFT's own where those were in doubt. It's used in every method. The model with no outer waters uses the form from which that cluster was begun, which needn't be its own lowest. Except under its clusters, a species is described below as it is with no outer waters.", "outer_waters": "The learned potential searched about 250 arrangements of the outer waters on that form, and B3LYP-D4 relaxed the whole of the likeliest cluster in which the solute keeps its protons and ligands. Its vibrations are from one-sided differences of DFT's forces, less the potential's estimate of their anharmonic error. A solute X has the chemical potential of X(H₂O)₁₂, less that of (H₂O)₁₂ at a twelfth of the liquid's concentration. One minimum so stands for the liquid's many arrangements. Bound waters may come off as it relaxes, which leaves more than 12 outer ones, and those further ones are subtracted at water's own chemical potential. The solute's conformation isn't searched again among the waters, so it may keep an inner hydrogen bond that they would really open. A free ligand, or an ion with only water's ligands, usually has the mean of two or three independent searches. Any CCSD(T) value with outer waters is ωB97M-V's, plus what CCSD(T) changes in the reaction without them, in which each proton is for this counted as H₃O⁺ less H₂O. There is none if a species has another form among the waters.", "free_energies": "All methods share the terms for nuclear motion: a rigid rotor with B3LYP-D4's unscaled harmonic vibrations, from differences of its forces, with Grimme's free-rotor entropy for modes under about 100 cm⁻¹. Small imaginary wavenumbers, which waters' nearly free turns often give, count as real. The terms include the spin's multiplicity and the symmetry number, which for a complex and its clusters is that of its donors on the nearest ideal polyhedron, halved if it's chiral and its ligand isn't. A linear complex has the whole molecule's, if that is larger. Other forms, conformers and orbital degeneracy aren't counted. Solutes are at 1 mol/L, and water is the pure liquid.", "energies": "Final energies are single points by PySCF, in the def2-TZVPD basis with density fitting, in SMD's continuum of water at 25 °C, with SMD18's radii for Br and I and at least 2 Å for each metal. Elements past Kr have def2's scalar-relativistic core potentials, and there is no other relativity, no spin–orbit coupling and no counterpoise correction. The second continuum is C-PCM, with 1.2 times the van der Waals radii (1.32 Å for H, and at least 2.4 Å for metals) and no surface tensions. The values in a vacuum are on the same structures. There most ions with two or more negative charges don't bind their last electrons, which only the basis holds in. CCSD(T) is a composite estimate of its basis limit in a vacuum, with ωB97M-V's solvation energy added: Hartree–Fock in quadruple zeta, MP2's correlation extrapolated from triple and quadruple zeta (both by PySCF), and Psi4's DLPNO-CCSD(T) less its local MP2 in triple zeta, with its normal cut-offs, but for a tight one on pairs and looser ones on triples. The bases are jun-cc-pV(n+d)Z for H, B to F and Al to Cl, cc-pwCVnZ for the d block, and aug-cc-pwCVnZ less its highest diffuse shell for the heavier p block, with core potentials from Cu on. The d block's outer cores and the heavier p block's d shells are correlated, and other cores are frozen. On 14 small reactions of ours, the local approximation was 0.014 eV (0.6% of their mean size) from canonical CCSD(T) on average, and at most 0.04 eV (3%), and bound every complex a little too weakly.", "water": "With outer waters, a water molecule's chemical potential is the step from (H₂O)₁₂ to (H₂O)₁₃, by the means of about 16 searches of each. Without them, it's that of one molecule in the continuum, at 55.34 mol/L.", "protons": "With outer waters, the proton's chemical potential is calculated, as the step from (H₂O)₁₂ to H⁺(H₂O)₁₂. Without them it isn't calculated: its hydration free energy is −1112.5 kJ/mol, which Tissandier and colleagues derived from measurements (as given by Kelly, Cramer and Truhlar, J. Phys. Chem. B 111, 408).", "electrons": "The electron is at the standard hydrogen electrode, with H₂ gas at 1 bar calculated in the same method.", "properties": "Charges, spins and Wiberg's bond orders are of ωB97M-V's orbitals in SMD, in intrinsic atomic orbitals that are built on the free atoms' Hartree–Fock orbitals. The frontier levels are that calculation's too, where the lowest empty one is often a diffuse state, and the dipole is about the centre of mass.", "tests": "Of 464 species that were searched again with twice the starts, 13 came out over 14 kJ/mol lower with outer waters, which is 2.5 powers of ten in a constant, and 13 as much higher. The largest fall was 25 kJ/mol. Of 925 searches of outer waters on ions that had several, 1 ended over 25 kJ/mol above their middle one, or the lower of two. Such a stray is left out, but wouldn't be noticed in a complex with a ligand, which nearly always has only one. In 189 reactions with no outer waters, ωB97M-V/def2-QZVPPD was 2.9 kJ/mol from the main method on average (4.2% of their free energies' mean size). In 189 reactions with no outer waters, ωB97M-V by Psi4 was 0.9 kJ/mol from the main method on average (1.3% of their free energies' mean size).", "runs": "The runs below include those on rival forms, whose warnings needn't apply to the forms that are used."}, "results": [{"model": "with 12 outer waters", "equation": "[SnCl₃(H₂O)₃]⁺ + 2 e⁻ ⇌ [SnCl₃]⁻ + 3 H₂O", "known_error": "Against 76 potentials that were measured, or follow from measured constants, ωB97M-V's values with 12 outer waters were 0.20 V off on average (34% of their mean size), with a mean error of +0.12. The other methods' average misses were: PBE0-D3(BJ) 0.19, r²SCAN-D4 0.31, CCSD(T) 0.08 (on 12). Between like-charged cases that differ only in the ion or the ligand, the 104 changes were off by 35% of their measured mean size, and 96% of the 83 of 0.2 V or more had the right sign. Within one oxidation state, the 46 changes were off by 14% of their measured mean size, and 100% of the 35 of 0.2 V or more had the right sign. The check of ωB97M-V, whose marks were 0.3 V, 50% and 85%, was passed. For the 4 with this ion, the mean error was −0.08. For the 6 with this ligand, the mean error was +0.02, with a standard deviation of 0.19. Too few have this case's charges to give an error for those.", "scatter": "Independent searches of one solute's outer waters scatter by about 6 kJ/mol, which here is a standard deviation of about 0.04 in the value.", "standard potential against the hydrogen electrode, in V": {"ωB97M-V": 0.04, "PBE0-D3(BJ)": 0.24, "r²SCAN-D4": 0.05, "CCSD(T)": 0.03}, "agreement": "The 4 methods agree in sign, and span 0.21. They share the structures and the model of the water, whose errors aren't in that spread."}, {"model": "with no outer waters", "equation": "[SnCl₃(H₂O)₃]⁺ + 2 e⁻ ⇌ [SnCl₃]⁻ + 3 H₂O", "known_error": "Against 76 potentials that were measured, or follow from measured constants, ωB97M-V's values with no outer waters were 0.47 V off on average (83% of their mean size), with a mean error of +0.43. The other methods' average misses were: PBE0-D3(BJ) 0.36, r²SCAN-D4 0.27, LC-ωPBE-D3(BJ) 0.44, CCSD(T) 0.29 (on 12). Between like-charged cases that differ only in the ion or the ligand, the 104 changes were off by 29% of their measured mean size, and 99% of the 83 of 0.2 V or more had the right sign. Within one oxidation state, the 46 changes were off by 18% of their measured mean size, and 100% of the 35 of 0.2 V or more had the right sign. The check of ωB97M-V, whose marks were 0.3 V, 50% and 85%, was missed. For the 4 with this ion, the mean error was +0.70. For the 6 with this ligand, the mean error was +0.51, with a standard deviation of 0.38. Too few have this case's charges to give an error for those.", "standard potential against the hydrogen electrode, in V": {"ωB97M-V": 0.72, "PBE0-D3(BJ)": 0.65, "r²SCAN-D4": 0.56, "LC-ωPBE-D3(BJ)": 0.47, "CCSD(T)": 0.61}, "agreement": "The 5 methods agree in sign, and span 0.25, or 35% of ωB97M-V's value. They share the structures and the model of the water, whose errors aren't in that spread.", "in_another_continuum": {"ωB97M-V in C-PCM": 0.89}}], "free_energy's_parts_kJ_per_mol, with H₂ as the reductant": {"ωB97M-V energy in a vacuum": 2145.4, "ωB97M-V SMD solvation": 78.6, "the protons' cited hydration": -2225.1, "B3LYP-D4 nuclear motion, with spin and symmetry": -138.0, "total with no outer waters": -139.0, "ωB97M-V change to the model with outer waters": 131.1, "total with 12 outer waters": -7.9}, "species": [{"species": "[SnCl₃(H₂O)₃]⁺", "spin": "singlet", "coordination_number": 6, "shape": "distorted octahedral", "opposite_each_other": ["Cl and H₂O", "Cl and H₂O", "Cl and H₂O"], "bonds_to_the_centre": [{"donor": "Cl", "B3LYP-D4_lengths_Å": [2.38, 2.381, 2.382], "ωB97M-V_bond_orders": [0.74, 0.74, 0.74]}, {"donor": "H₂O", "B3LYP-D4_lengths_Å": [2.203, 2.206, 2.207], "ωB97M-V_bond_orders": [0.33, 0.33, 0.33]}], "ωB97M-V_charges_e": {"Sn": 1.58, "Cl, on average": -0.42, "H₂O, on average": 0.23}, "most_positive_proton": {"on": "O", "ωB97M-V_charge_e": 0.459, "B3LYP-D4_bond_length_Å": 0.976}, "ωB97M-V_levels_eV": {"highest filled": -11.252, "lowest empty": -0.974}, "ωB97M-V_dipole_D": 15.48, "ωB97M-V_SMD_solvation_energy_kJ_per_mol": -370.1, "CCSD_T1_diagnostic": 0.0115, "B3LYP-D4_zero_point_energy_kJ_per_mol": 207.9, "symmetry_number": 3, "searched": {"relaxations by the learned potential": 352, "constitutions ranked by DFT": 12, "forms that DFT began to relax": 9}, "B3LYP-D4_harmonic_wavenumbers_cm⁻¹": "89 92 106 124 132 134 140 158 172 174 198 219 299 300 328 352 357 380 527 556 570 745 752 762 1577 1580 1594 3684 3685 3690 3760 3760 3760", "B3LYP-D4_atoms_Å": "Sn 0.000 0.000 0.000; Cl 1.856 1.492 -0.021; Cl -1.562 1.318 1.220; Cl 0.697 -1.496 1.716; O -1.545 -1.468 -0.569; O -0.821 0.863 -1.858; O 1.016 -1.180 -1.559; H -2.233 -1.147 -1.183; H -2.006 -1.949 0.144; H -1.141 1.785 -1.831; H -0.271 0.776 -2.659; H 0.631 -2.056 -1.749; H 1.980 -1.306 -1.476", "its_clusters_with_outer_waters": [{"hydrogen_bonds_given_to_the_outer_waters": 6, "hydrogen_bonds_taken_from_them": 1, "ωB97M-V_charge_on_them_e": 0.64, "B3LYP-D4_bonds_to_the_centre_Å": {"Cl": [2.413, 2.423, 2.438], "H₂O": [2.122, 2.131, 2.14]}, "ωB97M-V_chemical_potential_less_that_with_no_outer_waters_kJ_per_mol": -71.6}], "the_first_cluster's_B3LYP-D4_atoms_Å": "Sn 0.000 0.000 0.000; Cl 1.431 1.664 1.026; Cl -1.921 1.444 -0.212; Cl -0.703 -1.031 2.094; O -1.014 -1.549 -1.039; O 0.587 0.571 -1.977; O 1.726 -1.245 -0.119; H -0.678 -1.812 -1.966; H -1.209 -2.410 -0.543; H 0.834 1.538 -2.128; H 1.278 -0.006 -2.432; H 1.621 -2.210 -0.406; H 2.313 -1.282 0.697; O 1.425 -3.750 2.170; H 0.647 -3.176 2.288; H 1.335 -4.446 2.839; O 5.276 -1.450 0.002; H 4.660 -1.568 0.754; H 6.079 -1.970 0.234; O -1.558 -3.879 0.018; H -1.012 -4.092 0.791; H -1.163 -4.397 -0.722; O -1.858 -1.473 -5.321; H -2.019 -0.517 -5.272; H -1.529 -1.619 -6.223; O 2.223 -1.019 -3.284; H 2.911 -1.587 -2.828; H 2.643 -0.657 -4.079; O -0.179 -2.340 -3.356; H 0.708 -1.924 -3.474; H -0.752 -2.013 -4.093; O 1.225 3.073 -2.395; H 1.697 3.429 -1.625; H 0.434 3.631 -2.476; O -0.202 -4.787 -2.187; H -0.224 -3.996 -2.781; H -0.167 -5.570 -2.756; O 1.803 -3.802 -0.596; H 1.111 -4.258 -1.130; H 1.656 -4.046 0.343; O 3.252 -1.686 1.973; H 2.739 -2.487 2.232; H 3.196 -1.075 2.724; O 3.934 -2.666 -2.056; H 4.452 -2.211 -1.344; H 3.283 -3.206 -1.562; O 7.589 -2.914 0.531; H 7.414 -3.865 0.602; H 8.020 -2.684 1.369"}, {"species": "[SnCl₃]⁻", "spin": "singlet", "coordination_number": 3, "shape": "trigonal pyramidal", "bonds_to_the_centre": [{"donor": "Cl", "B3LYP-D4_lengths_Å": [2.557, 2.557, 2.558], "ωB97M-V_bond_orders": [0.64, 0.64, 0.64]}], "ωB97M-V_charges_e": {"Sn": 0.79, "Cl, on average": -0.6}, "ωB97M-V_levels_eV": {"highest filled": -8.656, "lowest empty": 0.769}, "ωB97M-V_dipole_D": 6.88, "ωB97M-V_SMD_solvation_energy_kJ_per_mol": -199.1, "CCSD_T1_diagnostic": 0.0131, "B3LYP-D4_zero_point_energy_kJ_per_mol": 5.8, "B3LYP-D4_symmetric_stretch_of_the_bonds_to_the_centre_cm⁻¹": 247, "symmetry_number": 3, "searched": {"relaxations by the learned potential": 352, "constitutions ranked by DFT": 8, "forms that DFT began to relax": 11}, "B3LYP-D4_harmonic_wavenumbers_cm⁻¹": "90 91 111 213 214 247", "B3LYP-D4_atoms_Å": "Sn 0.000 0.000 0.000; Cl -2.452 0.661 -0.305; Cl 0.869 2.389 -0.275; Cl -0.086 0.122 2.553", "forms_compared_with_outer_waters": {"about": "Each is from its own search, and as DFT left it. Their free energies are by ωB97M-V and the learned potential's vibrations, and are unsure by about 10 kJ/mol. ", "forms": [{"form": "[SnCl₃]⁻", "spin": "singlet", "shape": "trigonal pyramidal", "donors": {"Cl": 3}, "free_energy_kJ_per_mol": 0}, {"form": "[SnCl₃(H₂O)]⁻", "spin": "singlet", "shape": "seesaw", "donors": {"Cl": 3, "H₂O": 1}, "free_energy_kJ_per_mol": 14}]}, "its_clusters_with_outer_waters": [{"hydrogen_bonds_given_to_the_outer_waters": 0, "hydrogen_bonds_taken_from_them": 6, "ωB97M-V_charge_on_them_e": -0.24, "B3LYP-D4_bonds_to_the_centre_Å": {"Cl": [2.554, 2.583, 2.611]}, "ωB97M-V_chemical_potential_less_that_with_no_outer_waters_kJ_per_mol": 18.3}], "the_first_cluster's_B3LYP-D4_atoms_Å": "Sn 0.000 0.000 0.000; Cl -1.096 1.821 1.417; Cl 0.681 1.692 -1.869; Cl 2.278 0.160 1.207; O 3.276 7.077 0.370; H 2.804 6.389 0.902; H 2.839 7.913 0.591; O 1.766 7.565 -4.138; H 1.936 7.008 -3.340; H 1.004 8.113 -3.899; O 3.585 3.484 -2.033; H 2.839 2.884 -2.203; H 3.181 4.387 -2.067; O 1.440 4.440 4.160; H 1.329 3.458 4.123; H 2.210 4.587 4.730; O -2.508 2.579 -2.273; H -2.537 3.392 -1.712; H -1.588 2.268 -2.193; O 2.317 5.952 -1.975; H 2.721 6.439 -1.217; H 1.505 5.554 -1.581; O 3.749 3.037 0.688; H 3.745 3.187 -0.290; H 3.308 2.175 0.805; O -2.449 4.845 -0.674; H -1.465 4.879 -0.575; H -2.680 5.644 -1.170; O 1.998 4.953 1.517; H 1.799 4.817 2.476; H 2.640 4.237 1.273; O 0.984 1.738 3.884; H 0.241 1.759 3.247; H 1.686 1.291 3.380; O -2.932 3.217 -4.923; H -2.761 3.016 -3.971; H -2.327 3.943 -5.133; O 0.281 4.684 -0.573; H 0.799 4.759 0.270; H 0.395 3.757 -0.854"}], "run_times": ["a search by a learned potential (OrbMol-v2, with a cheap continuum), with single points by B3LYP-D4 in C-PCM water in PySCF, 3 runs (3 to 16 atoms): 18 to 126 s each on 8 vCPUs (AMD EPYC).", "relaxation of the likeliest forms by B3LYP-D4 in C-PCM water, in PySCF, 2 runs (10 to 16 atoms): 223 to 549 s each on 8 vCPUs (AMD EPYC, Intel Xeon).", "a search by a learned potential (OrbMol-v2, with a cheap continuum), with single points and forces by B3LYP-D4 in C-PCM water in PySCF, 2 runs (10 to 16 atoms): 88 to 139 s each on 8 vCPUs (AMD EPYC).", "relaxation of the likeliest forms by B3LYP-D4 in C-PCM water, in PySCF, 2 runs (3 to 7 atoms): 17 to 105 s each on 4 vCPUs (AMD EPYC).", "vibrations by B3LYP-D4 in C-PCM water, in PySCF, 3 runs (2 to 4 atoms): 5 to 37 s each on 4 vCPUs (AMD EPYC).", "def2-TZVPD single points in PySCF, in four functionals in SMD water, and in ωB97M-V also in C-PCM and a vacuum, 5 runs (2 to 13 atoms): 5 to 274 s each on 4 vCPUs (AMD EPYC, Intel Xeon).", "vibrations by B3LYP-D4 in C-PCM water, in PySCF (13 atoms): 230 s on 16 vCPUs (Intel Xeon).", "a search of outer waters by a learned potential (OrbMol-v2, with a cheap continuum), 3 runs (40 to 49 atoms): 505 to 956 s each on 32 vCPUs (AMD EPYC).", "relaxation with outer waters by B3LYP-D4 in C-PCM water, in PySCF, 3 runs (40 to 49 atoms): 860 to 1,052 s each on 16 vCPUs (AMD EPYC, Intel Xeon).", "vibrations with outer waters by B3LYP-D4 in C-PCM water, in PySCF, 3 runs (40 to 49 atoms): 1,609 to 1,921 s each on 32 vCPUs (AMD EPYC, Intel Xeon).", "def2-TZVPD single points in PySCF, in three functionals in SMD water, 3 runs (40 to 49 atoms): 511 to 935 s each on 16 vCPUs (AMD EPYC, Intel Xeon).", "a search for forms with more bound waters by a learned potential (OrbMol-v2, with a cheap continuum), with single points by B3LYP-D4 in C-PCM water in PySCF (10 atoms): 29 s on 8 vCPUs (Intel Xeon).", "relaxation by B3LYP-D4 in C-PCM water, in PySCF (2 atoms): 17 s on 4 vCPUs (AMD EPYC)."]}